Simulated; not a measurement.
{"film": "amorphous In–Zn oxide (In:Zn = 2:1)", "defect": "one N in place of an O", "series": "N atoms in place of O in amorphous In–Zn oxide (In:Zn = 2:1), from site to site", "method": "Plane-wave PAW DFT in our DFT code, at the one k-point (¼, ¼, ¼) and at the film's own fixed lattice. r²SCAN found the structures, with the middle of a smooth cutoff at 330 eV in the searches and then at 540 eV. HSE06, DD-PBE0 and HISS are single points at those structures, at 510 eV. DD-PBE0 has 1/ε∞ = 0.246 of exact exchange, by the film's calculated ε∞, and HISS is a double range-separated hybrid. An even number of electrons was relaxed without spin, and then tested for a lower magnetic state in r²SCAN, but not in the hybrids. \"HSE06, relaxed\" is no single point, but has each structure converged again in HSE06. At each charge DFT relaxed starting structures about the site. Where a first round of those gave a form of the wanted sort, with an even number of electrons, a learned potential proposed more. The lowest form of that sort was taken, which needn't be the lowest in the cell. Where hops were searched, it then settled, step by step, into any lower minimum that it reaches with its charge kept, either over less than 0.2 eV or, if that minimum is no hop away, by a way no higher than its lowest hop. The film wasn't annealed about it. At −1 it's the ion N³⁻ at the chosen O's site, or within 2.5 Å of it. At 0 that N has one hole, and at +1 it's bonded to a neighbouring O, wherever the two then lie. A lone N with two holes, or one that is bonded to several O, wasn't searched. A single hole counts as trapped if two atoms have at least 0.45 of its spin in r²SCAN, by Hirshfeld's moments. r²SCAN tends to spread a hole, and to distort the film too little about it. It may find none where a hybrid would, and the hybrids' single points may bind one too weakly. That, or a missed form, would make the correlation energy U too low. A formation energy has the Fermi level at the same method's conduction edge, counts N from ½N₂ and O from ½O₂ at rest, and has Kumagai and Oba's correction for a charge's images. A level (q/q′) is the Fermi level at which those charges' lowest forms tie. Unless they say otherwise, levels are counted from the same method's conduction edge in the perfect cell, with its atoms at rest, so a positive one is in the band. The valence edge is that cell's highest filled level, and a level under it means that the holes would rather be in the band. Two charges' forms may lie at different places, and what is calculated from both then includes the energy of that move. The edges are from a 2×2×2 mesh through Γ. Electrons that spread over more than a quarter of the atoms are the band's, and give no value. Atoms' charges and spins, lengths and harmonic wavenumbers are r²SCAN's, the last with all but the defect's own atoms held. A free energy adds the ideal gases, those atoms' modes and an O₂'s spin states, less the chosen O's three modes for each O of the film that those atoms include or replace, and no other change in the film's vibrations or edges. To see whether the glass itself had relaxed, each of r²SCAN's forms was undone and relaxed, which can miss a gain. A form one hop away wasn't, and may include one. It's the end of a hop that was recorded, and others may end lower. In, Ga and Zn count as bonded to O, F or N within 2.65, 2.35 and 2.5 Å, and to Cl within 0.35 more. Two anions are bonded within 2.1 Å, or 2.3 with Cl. A metal's count of O leaves out an added O₂. Its bond to O is broken or made if it passes that length by 0.15 Å on both sides. Coordinates are in Å from the middle of the defect's anions, or from the O that has most of a lone hole, as are a form's distances to the chosen site and to other forms. The film's change leaves out any atom that is added or taken out, with its bonds.", "film's_making": "The film is modelled by 8 cubic, periodic and stoichiometric cells of 168 atoms, with no surface and no hydrogen of their own. A learned potential cooled each from a melt, at 30 K/ps from 1,900 to 700 K, at no pressure. Most compositions were cooled more slowly, but those like this one then tend to crystallise. r²SCAN relaxed the cells to zero pressure, though a cube keeps a shear stress of about 1 GPa, and aged them: it put a vacancy (neutral, and +2) or a proton at each O, or a hydride beside each metal atom, relaxed, undid that and relaxed again, and kept any form that was over 0.04 eV lower with no O–O or metal–metal bond. A wider search can still find lower ones. A sputtered or ALD film isn't made so, and its structure may differ.", "known_errors": "At 30 sites of ten such defects in three compositions, r²SCAN's search was repeated with up to twice the starts and other random shakes. Of their 55 forms, 51 kept their energy within 0.05 eV. The other four differed by 0.3 to 0.5 eV (20 to 35% of r²SCAN's mean gap), two each way, so a search can miss a lower form. In cells four times as large, relaxed again in r²SCAN at the lower cutoff and with no new search, 55 formation energies moved by 0.13 eV, and 39 levels by 0.12 (root mean squares; both about 9% of that gap). Those of charged added O, of two holes and of two trapped electrons moved by up to 0.5. At the same structures, 16 r²SCAN levels differed in VASP by 0.04 eV, and 47 formation energies by 0.08 (root mean squares; 3 and 6% of that gap). From each method's conduction edge, 27 two-electron levels of added O, and of N, F or Cl in an O's place, lay on average 0.60 eV higher in r²SCAN than in the RPA with G₀W₀'s edge, and 0.42 higher in HSE06 (20 and 14% of G₀W₀'s gap). DD-PBE0's and HISS's differed from the RPA's by 2 and 4% of it (root mean squares).", "lab_check": "No energy or level of this defect in an amorphous film was compared with a measurement, so those and their trends with composition are unchecked. In crystals, the enthalpies of making Zn₃N₂, GaN and InN from their metals' oxides and N₂, with O₂ given off, were compared with measured ones, at 298 K and with r²SCAN's harmonic modes. HSE06's were 8% too low (0.39 eV for each N; a root mean square), which misses our bar of 0.2 eV, DD-PBE0's 8%, r²SCAN's 6% and HISS's 3%. HSE06's changes between metals were off by 22% of the measured changes, within our bar of 50%. In crystalline ZnO, the (0/−1) level's depth under the conduction edge was compared with a measured optical threshold. HSE06's was 45% too shallow (0.95 eV), which misses our bar of 0.3 eV, r²SCAN's 72%, DD-PBE0's 30% and HISS's 27%, though a threshold can overstate a level's depth. There HSE06 puts most of the neutral form's hole on N, as is observed. The level's change between oxides is unchecked. HSE06's gap of amorphous InGaZnO₄ is 21% under measured ones, and DD-PBE0's and HISS's are 8 to 9% over.", "cell": {"atoms": "In48 Zn24 O96", "side_Å": 13.01, "film's_density_g/cm³": 6.48}, "site": "cell 7, site 121 (In2Zn), an O that was chosen at random, apart from its cell's others", "that_O_in_the_perfect_film": {"its_metals_(and_how_many_O_each_has)": "Zn at 1.90 Å (4 O), In at 2.05 Å (5 O), In at 2.08 Å (5 O)", "Bader_charge_e": -1.27, "electron's_potential_energy_over_the_mean_at_O_eV": 0.05, "atoms_within_3.5_Å_of_it_xyz": "O 0.00 0.00 0.00; Zn 0.21 -1.47 -1.18; In -1.89 0.78 0.19; In 1.87 0.89 0.17; O 1.81 1.36 -1.95; O -1.23 1.73 2.10; O -1.34 -2.59 -0.67; O -0.79 -0.69 -2.84; O 1.93 0.97 2.46; O 3.19 -0.71 0.23; O 1.57 3.02 0.51"}, "cell's_gap_eV": {"r²SCAN": 0.91, "HSE06": 1.94, "DD-PBE0": 2.59, "HISS": 2.83, "HSE06, relaxed": 2.01}, "calculated_static_permittivity_in_the_correction": 14.2, "charges": [{"charge": "+1", "starting_structures": "51", "it_is": "N bonded to an O", "bonds": ["O–N at 1.516 Å"], "its_anions": [{"atom": "O", "its_metals_(and_how_many_O_each_has)": "In at 2.10 Å (6 O), In at 2.40 Å (5 O)", "Bader_charge_e": -0.86}, {"atom": "N", "its_metals_(and_how_many_O_each_has)": "Zn at 1.91 Å (2 O), In at 2.21 Å (4 O), In at 2.22 Å (5 O)", "Bader_charge_e": -0.85}], "from_the_chosen_site_Å": 1.48, "film's_change": {"furthest_move": "O by 0.96 Å", "move_over_0.5_Å": "4 O and 1 In", "bonds_broken": "2 In–O and 2 Zn–O", "bonds_made": "3 In–O"}, "atoms_within_3.5_Å_xyz": "O 0.31 0.40 -0.56; N -0.31 -0.40 0.56; In 1.64 0.19 1.42; Zn -0.22 -2.26 0.14; In -0.53 0.33 -2.49; In -2.37 0.13 1.16; O 1.41 2.25 1.56; O -2.00 -1.26 -2.07; O -2.33 1.51 -1.76; O 1.42 -1.00 -2.83; O 2.67 -1.62 1.39", "its_own_atoms'_wavenumbers_cm⁻¹": [783, 566, 503, 418, 266, 193], "highest_filled_Kohn–Sham_level,_where_it's_over_the_valence_edge_and_lies_at_the_defect,_from_the_conduction_edge_eV": {"r²SCAN": -0.69, "HSE06": -1.64, "DD-PBE0": -2.29, "HISS": -2.5, "HSE06, relaxed": -1.62}, "formation_energy_eV": {"r²SCAN": 4.51, "HSE06": 4.61, "DD-PBE0": 4.91, "HISS": 5.23, "HSE06, relaxed": 4.64}, "of_which_the_images'_correction_in_r²SCAN_eV": 0.09, "to_add_for_a_free_energy_eV": {"against": "1 bar of N₂ and 0.2 bar of O₂", "100 °C": -0.07}}, {"charge": "0", "starting_structures": "8, of which 1 shared their charge with a band, or had no bond to hold it and 5 trapped their charge on other atoms", "its_anions": [{"atom": "N", "its_metals_(and_how_many_O_each_has)": "Zn at 1.91 Å (3 O), In at 2.11 Å (4 O), In at 2.12 Å (4 O)", "Bader_charge_e": -1.1, "spin": 0.81}], "atoms_with_at_least_0.1_of_the_hole's_spin": [{"atom": "N", "its_metals_(and_how_many_O_each_has)": "Zn at 1.91 Å (3 O), In at 2.11 Å (4 O), In at 2.12 Å (4 O)", "Bader_charge_e": -1.1, "spin": 0.81, "is_the_defect's_own_atom": true}], "from_the_chosen_site_Å": 0.11, "film's_change": {"furthest_move": "In by 0.08 Å"}, "atoms_within_3.5_Å_xyz": "N 0.00 0.00 0.00; Zn 0.19 -1.57 -1.07; In -1.94 0.76 0.27; In 1.91 0.88 0.28; O 1.76 1.34 -1.86; O -0.82 -0.75 -2.73; O -1.38 -2.67 -0.59; O -1.27 1.70 2.21; O 3.20 -0.75 0.34; O 1.90 0.94 2.59; O 1.58 3.00 0.62", "formation_energy_eV": {"r²SCAN": 4.32, "HSE06": 4.39, "DD-PBE0": 4.39, "HISS": 4.44, "HSE06, relaxed": 4.39}}, {"charge": "−1", "starting_structures": "33", "it_is": "a nitride ion", "its_anions": [{"atom": "N", "its_metals_(and_how_many_O_each_has)": "Zn at 1.90 Å (2 O), In at 2.11 Å (3 O), In at 2.13 Å (4 O), In at 2.20 Å (4 O)", "Bader_charge_e": -1.52}], "from_the_chosen_site_Å": 0.76, "film's_change": {"furthest_move": "O by 1.18 Å", "move_over_0.5_Å": "7 O and 2 In", "bonds_broken": "5 In–O and 3 Zn–O", "bonds_made": "6 In–O and 1 Zn–O"}, "atoms_within_3.5_Å_xyz": "N 0.00 0.00 0.00; Zn 0.27 -1.84 -0.38; In 1.74 0.49 1.09; In -1.98 0.35 0.70; In 0.15 0.65 -2.09; O -1.40 -0.91 -2.48; O 1.82 2.01 -1.73; O -1.28 1.31 2.66; O 1.39 2.62 1.32; O -1.38 -2.95 -0.09; O 2.96 -1.15 0.86; O -1.63 1.83 -2.39", "its_own_atoms'_wavenumbers_cm⁻¹": [610, 582, 474], "formation_energy_eV": {"r²SCAN": 3.97, "HSE06": 3.87, "DD-PBE0": 3.58, "HISS": 3.65, "HSE06, relaxed": 3.82}, "of_which_the_images'_correction_in_r²SCAN_eV": 0.05, "to_add_for_a_free_energy_eV": {"against": "1 bar of N₂ and 0.2 bar of O₂"}}], "between_the_charges'_forms_in_r²SCAN_Å": {"+1 and 0": 1.4, "+1 and −1": 0.8, "0 and −1": 0.7}, "levels_from_the_conduction_edge_eV": {"(+1/−1)": {"r²SCAN": -0.27, "HSE06": -0.37, "DD-PBE0": -0.66, "HISS": -0.79, "HSE06, relaxed": -0.41}, "(+1/0)": {"r²SCAN": -0.19, "HSE06": -0.22, "DD-PBE0": -0.51, "HISS": -0.79, "HSE06, relaxed": -0.25}, "(0/−1)": {"r²SCAN": -0.35, "HSE06": -0.52, "DD-PBE0": -0.81, "HISS": -0.79, "HSE06, relaxed": -0.57}}, "those_levels_over_the_valence_edge_eV": {"(+1/−1)": {"r²SCAN": 0.64, "HSE06": 1.57, "DD-PBE0": 1.93, "HISS": 2.04, "HSE06, relaxed": 1.6}, "(+1/0)": {"r²SCAN": 0.72, "HSE06": 1.72, "DD-PBE0": 2.08, "HISS": 2.04, "HSE06, relaxed": 1.76}, "(0/−1)": {"r²SCAN": 0.56, "HSE06": 1.42, "DD-PBE0": 1.78, "HISS": 2.04, "HSE06, relaxed": 1.44}}, "correlation_energy_U,_the_second_electron's_level_less_the_first's_eV": {"r²SCAN": -0.16, "HSE06": -0.29, "DD-PBE0": -0.29, "HISS": 0.0, "HSE06, relaxed": -0.31}, "stablest_of_these_charges_at_the_conduction_edge,_before_any_hop": {"r²SCAN": "−1", "HSE06": "−1", "DD-PBE0": "−1", "HISS": "−1", "HSE06, relaxed": "−1"}, "those_methods_agree_on_it": true, "formation_energy_of_this_site's_bare_vacancy,_before_any_settling_elsewhere,_by_charge_eV": {"+2": {"r²SCAN": 1.83, "HSE06": 2.11, "DD-PBE0": 2.68, "HISS": 3.3, "HSE06, relaxed": 2.19}, "0": {"r²SCAN": 2.87, "HSE06": 2.69, "DD-PBE0": 2.7, "HISS": 3.14, "HSE06, relaxed": 2.67}}, "energy_of_filling_it_from_½N₂,_with_electrons_at_the_conduction_edge_eV": {"from charge 0 to −1": {"r²SCAN": 1.1, "HSE06": 1.18, "DD-PBE0": 0.89, "HISS": 0.52, "HSE06, relaxed": 1.15}, "from charge +2 to −1": {"r²SCAN": 2.14, "HSE06": 1.76, "DD-PBE0": 0.9, "HISS": 0.35, "HSE06, relaxed": 1.63}}, "notes": ["At charge −1, the film doesn't go back once the defect is undone, but in r²SCAN stays 0.06 eV over where it began."], "note_on_the_runs": "A run of rough relaxations has up to four, with the time of all and the steps of the longest.", "run_times": ["rough r²SCAN relaxations of a search, in our DFT code, 49 runs (168 atoms): 61 to 2,564 s each on 4 vCPUs (AMD EPYC, Intel Xeon).", "relaxations with a learned potential, and not DFT, 2 runs (168 atoms): 6 to 7 s each on one shared H100.", "r²SCAN relaxation and single point, in our DFT code, 5 runs (168 atoms): 189 to 916 s each on 8 vCPUs (AMD EPYC, Intel Xeon).", "single points in HSE06, DD-PBE0, HISS, with the search for lower states, in our DFT code, 3 runs (168 atoms): 41 to 111 s each on one H100.", "HSE06 relaxation and single point, in our DFT code, 3 runs (168 atoms): 23 to 46 s each on one H100.", "r²SCAN force constants by finite differences, in our DFT code, 3 runs (168 atoms): 185 to 1,831 s each on 8 vCPUs (AMD EPYC, Intel Xeon).", "the molecule N₂ in each method, with its modes, in our DFT code (2 atoms): 221 s on 8 vCPUs (AMD EPYC 9755).", "the molecule O₂ in each method, in our DFT code (2 atoms): 246 s on 8 vCPUs (AMD EPYC).", "single points in HSE06, DD-PBE0, HISS, with the search for lower states, in our DFT code (168 atoms): 51 s on one H200.", "HSE06 relaxation and single point, in our DFT code (168 atoms): 23 s on one H200.", "single points in r²SCAN, HSE06, DD-PBE0, HISS, with the search for lower states, in our DFT code (168 atoms): 124 s on one H200.", "single points in HSE06, with the search for lower states, in our DFT code (168 atoms): 36 s on one H200."]}